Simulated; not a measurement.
{"material": "Sc₃RuC₄ on ZnSe(110)", "family": "metallic compounds on III–V and II–VI semiconductors", "design": {"semiconductor": "ZnSe", "face": "(110)", "contact": "Sc3RuC4"}, "name": "Sc₃RuC₄ on ZnSe(110)", "semiconductor": "ZnSe", "semiconductor_face": "(110)", "contact": "Sc3RuC4", "contact_structure": "relaxed from COD 4302610", "contact_space_group": "Immm", "spin": "none, so any magnetic order is left out", "terminating_element": null, "segregated_element": null, "method": "Periodic cells of alternating semiconductor and contact, each with two interfaces and its own orientation of the contact, which takes the strain. The learned potential PET-MAD chose each cell's endings and arrangement. Our DFT code then relaxed all but the semiconductor's middle in r²SCAN (PAW, 480 eV). A barrier joins r²SCAN's Fermi level to the bulk's HSE06 band edges through the electrostatic potential in that middle, with spin–orbit coupling in the valence edge. It and the interface energy are means of the cell's two interfaces. The interface energy is against the bulk semiconductor and the strained contact, whose strain energy is the learned potential's, at the chemical potentials given, which are in the middle of any range that is left free, and against the pure element for any added atoms. That with no reservoir has each cell at the potentials that favour it least, of those that the two crystals allow. A relaxation has settled once its forces are under 0.12 eV/Å and the next step promises under 0.03 eV, or once they are under 0.35 eV/Å and two steps have gained under 0.03 eV.", "check_against_measurements": {"summary": "This method failed its comparison with measurements on such contacts. Against 47 published barriers of cleanly laid contacts on III–V crystals, nearly all pure metals and two on an antimony-covered face, it was 0.30 eV off (root mean square), and 0.19 eV too low on average. The difference between two contacts on one crystal was 0.22 eV off, which is worse than the 0.17 eV of predicting none, though the difference between two semiconductors under one metal did beat that. These compounds, the ordered alloys and interface energies are unchecked. So these values are this method's, and aren't known to be a real contact's.", "properties": {}}, "notes": ["every interface is clean and at 0 K; the search lets the outer 3 to 4 Å of each crystal mix, which for a reactive metal can take up most or all of the contact, as that may be only 11 Å thick", "the search is short and can miss the lowest arrangement, and the barriers have no image lowering or band bending", "the k-mesh is shifted to leave out the zone's centre, so states at a band's very edge aren't sampled; a negative barrier means that the Fermi level lies in the band, and its size is rough", "VASP supplied the band edges' small steps from the k-mesh to the true extrema, and the spin–orbit shift", "the comparison with measurements above has no II–VI crystal; in a separate one, electron barriers on ZnS, ZnTe and CdTe were nearly 0.4 eV too low"], "caution": "Some of these results are doubtful; see the notes after them.", "electron_barrier_eV": 0.11, "hole_barrier_eV": 2.18, "hse06_band_gap_eV": 2.29, "interface_energy_J_per_m2": -0.96, "interface_energy_with_no_reservoir_J_per_m2": 1.39, "values_are": "means over the cells", "cells_without_a_result": 0, "barrier_standard_error_eV": 0.15, "barrier_standard_error_is": "from the difference between a cell's two interfaces", "chemical_potentials_against_the_elements_eV": {"Zn": -0.85, "Se": -0.85, "Sc": -0.59, "Ru": -1.76, "C": -0.44}, "cells": [{"contact_face": "(001)", "contact_strains_percent": [2.9, -1.2], "area_angstrom2": 45.4, "formula": "C24Ru6Sc25Se28Zn22", "electron_barrier_eV": 0.11, "hole_barrier_eV": 2.18, "interface_energy_J_per_m2": -0.96, "rough_electron_barriers_at_the_semiconductors_upper_and_lower_faces_from_the_field_in_its_middle_eV": [0.26, -0.04], "k_mesh": [6, 4, 1], "largest_force_eV_per_angstrom": 0.084, "relaxation_settled": true, "thickest_mixed_layer_angstrom": 1.2, "contact_atoms": 55, "contact_atoms_over_3.6_angstrom_from_the_semiconductors": 42, "structure_from_the_learned_potential": {"lattice_angstrom": [[0.0, 5.667, 0.0], [-8.015, 0.0, 0.0], [1.897, 1.673, 42.115]], "species": ["C", "C", "C", "C", "C", "C", "Sc", "Sc", "Sc", "Sc", "Sc", "Sc", "Se", "Se", "Sc", "Se", "Se", "Se", "Zn", "Zn", "Zn", "Zn", "Se", "Se", "Se", "Se", "Zn", "Zn", "Se", "Se", "Zn", "Zn", "Se", "Se", "Zn", "Zn", "Se", "Se", "Zn", "Zn", "Se", "Se", "Zn", "Zn", "Se", "Se", "Zn", "Zn", "Se", "Se", "Zn", "Zn", "Se", "Se", "Zn", "Zn", "Zn", "Zn", "Se", "Se", "Se", "Se", "Se", "Sc", "Sc", "Sc", "Sc", "Sc", "Sc", "C", "C", "C", "C", "C", "C", "Ru", "Ru", "Ru", "Sc", "Sc", "Sc", "C", "C", "C", "C", "C", "C", "Sc", "Sc", "Sc", "Sc", "Sc", "Sc", "C", "C", "C", "C", "C", "C", "Ru", "Ru", "Ru", "Sc", "Sc", "Sc"], "cartesian_positions_angstrom": [[-5.012, 4.34, -16.58], [-4.157, 3.173, -16.547], [-6.829, 1.237, -16.533], [-7.648, 2.422, -16.526], [-1.503, 4.971, -16.52], [-2.339, 0.467, -16.494], [-7.262, 4.673, -16.052], [-1.917, 2.689, -16.024], [-4.572, 0.943, -15.925], [-4.693, 3.864, -14.417], [-7.18, 1.844, -14.344], [-1.844, 5.389, -14.294], [-1.682, 2.252, -13.442], [-7.228, 4.84, -13.429], [-3.959, 1.59, -12.201], [-3.588, 4.6, -12.07], [-5.947, 1.493, -10.207], [-2.075, 1.507, -10.031], [-3.987, 5.632, -9.789], [-0.011, 0.298, -9.788], [-6.013, 2.772, -8.052], [-1.997, 2.836, -7.989], [-7.993, 4.255, -8.086], [-4.028, 4.176, -7.943], [-6.011, 1.417, -6.011], [-2.004, 1.417, -6.011], [-4.007, 0.0, -6.011], [0.0, 0.0, -6.011], [-4.007, 4.25, -4.007], [0.0, 4.25, -4.007], [-2.004, 2.834, -4.007], [-6.011, 2.834, -4.007], [-2.004, 1.417, -2.004], [-6.011, 1.417, -2.004], [0.0, 0.0, -2.004], [-4.007, 0.0, -2.004], [0.0, 4.25, 0.0], [-4.007, 4.25, 0.0], [-6.011, 2.834, 0.0], [-2.004, 2.834, 0.0], [-6.011, 1.417, 2.004], [-2.004, 1.417, 2.004], [-4.007, 0.0, 2.004], [0.0, 0.0, 2.004], [-4.007, 4.25, 4.007], [0.0, 4.25, 4.007], [-2.004, 2.834, 4.007], [-6.011, 2.834, 4.007], [-2.004, 1.417, 6.011], [-6.011, 1.417, 6.011], [0.0, 0.0, 6.011], [-4.007, 0.0, 6.011], [-4.013, 4.202, 7.984], [-8.013, 4.231, 8.021], [-2.0, 2.807, 8.049], [-6.016, 2.786, 8.077], [-4.001, 0.329, 9.535], [-0.023, 0.374, 9.593], [-2.042, 1.54, 10.135], [-5.991, 1.463, 10.155], [-2.425, 4.912, 12.968], [-5.622, 3.989, 12.972], [-0.011, 1.612, 13.136], [-5.425, 0.802, 13.878], [-2.607, 2.425, 13.873], [-0.013, 4.445, 13.948], [-5.363, 3.561, 15.561], [-2.679, 5.324, 15.563], [-0.013, 1.607, 15.685], [-4.919, 0.125, 16.073], [-3.111, 3.094, 16.071], [-5.752, 1.287, 16.1], [-2.28, 1.932, 16.097], [-7.608, 3.854, 16.159], [-0.421, 5.03, 16.159], [-1.369, 0.638, 17.806], [-6.662, 2.578, 17.807], [-4.017, 4.44, 17.776], [-1.353, 3.487, 17.775], [-6.681, 5.393, 17.777], [-4.017, 1.607, 17.746], [-0.424, 5.028, 19.37], [-5.758, 1.253, 19.364], [-3.1, 3.138, 19.358], [-2.272, 1.962, 19.362], [-7.609, 3.854, 19.37], [-4.932, 5.744, 19.361], [-2.687, 5.379, 20.116], [-0.01, 1.603, 20.119], [-5.351, 3.494, 20.119], [-0.013, 4.437, 21.593], [-5.352, 0.66, 21.593], [-2.682, 2.548, 21.587], [-0.423, 2.197, 22.347], [-5.766, 4.083, 22.341], [-3.089, 0.307, 22.34], [-2.266, 4.796, 22.343], [-7.607, 1.022, 22.346], [-4.936, 2.909, 22.346], [-1.367, 3.488, 23.925], [-6.698, 5.374, 23.913], [-3.985, 1.634, 23.914], [-1.343, 0.667, 23.957], [-6.686, 2.544, 23.944], [-4.019, 4.445, 23.949]]}, "structure_relaxed_in_r2scan": {"lattice_angstrom": [[0.0, 5.667, 0.0], [-8.015, 0.0, 0.0], [1.887, 1.648, 42.096]], "species": ["C", "C", "C", "C", "C", "C", "Sc", "Sc", "Sc", "Sc", "Sc", "Sc", "Se", "Se", "Sc", "Se", "Se", "Se", "Zn", "Zn", "Zn", "Zn", "Se", "Se", "Se", "Se", "Zn", "Zn", "Se", "Se", "Zn", "Zn", "Se", "Se", "Zn", "Zn", "Se", "Se", "Zn", "Zn", "Se", "Se", "Zn", "Zn", "Se", "Se", "Zn", "Zn", "Se", "Se", "Zn", "Zn", "Se", "Se", "Zn", "Zn", "Zn", "Zn", "Se", "Se", "Se", "Se", "Se", "Sc", "Sc", "Sc", "Sc", "Sc", "Sc", "C", "C", "C", "C", "C", "C", "Ru", "Ru", "Ru", "Sc", "Sc", "Sc", "C", "C", "C", "C", "C", "C", "Sc", "Sc", "Sc", "Sc", "Sc", "Sc", "C", "C", "C", "C", "C", "C", "Ru", "Ru", "Ru", "Sc", "Sc", "Sc"], "cartesian_positions_angstrom": [[-5.011, 4.369, -16.596], [-4.157, 3.199, -16.547], [-6.825, 1.271, -16.566], [-7.655, 2.446, -16.571], [-1.485, 5.007, -16.584], [-2.311, 0.508, -16.552], [-7.252, 4.702, -16.073], [-1.905, 2.745, -16.068], [-4.552, 0.958, -15.958], [-4.677, 3.91, -14.432], [-7.165, 1.883, -14.377], [-1.898, 5.432, -14.371], [-1.723, 2.296, -13.5], [-7.25, 4.92, -13.453], [-4.004, 1.502, -12.324], [-3.621, 4.556, -12.006], [-5.936, 1.454, -10.168], [-2.071, 1.47, -10.028], [-3.98, 5.588, -9.796], [-0.005, 0.305, -9.76], [-6.007, 2.766, -8.082], [-1.993, 2.816, -8.031], [-7.991, 4.242, -8.055], [-4.021, 4.166, -7.913], [-6.011, 1.417, -6.011], [-2.004, 1.417, -6.011], [-4.007, 0.0, -6.011], [0.0, 0.0, -6.011], [-4.007, 4.25, -4.007], [0.0, 4.25, -4.007], [-2.004, 2.834, -4.007], [-6.011, 2.834, -4.007], [-2.004, 1.417, -2.004], [-6.011, 1.417, -2.004], [0.0, 0.0, -2.004], [-4.007, 0.0, -2.004], [0.0, 4.25, 0.0], [-4.007, 4.25, 0.0], [-6.011, 2.834, 0.0], [-2.004, 2.834, 0.0], [-6.011, 1.417, 2.004], [-2.004, 1.417, 2.004], [-4.007, 0.0, 2.004], [0.0, 0.0, 2.004], [-4.007, 4.25, 4.007], [0.0, 4.25, 4.007], [-2.004, 2.834, 4.007], [-6.011, 2.834, 4.007], [-2.004, 1.417, 6.011], [-6.011, 1.417, 6.011], [0.0, 0.0, 6.011], [-4.007, 0.0, 6.011], [-4.008, 4.203, 7.97], [-8.009, 4.23, 8.007], [-1.998, 2.806, 8.067], [-6.011, 2.785, 8.096], [-3.991, 0.321, 9.55], [-0.013, 0.369, 9.605], [-2.03, 1.531, 10.12], [-5.984, 1.467, 10.142], [-2.43, 4.922, 13.006], [-5.629, 3.984, 13.006], [-0.006, 1.604, 13.166], [-5.417, 0.791, 13.965], [-2.62, 2.437, 13.962], [-0.019, 4.444, 13.981], [-5.356, 3.533, 15.587], [-2.688, 5.36, 15.591], [-0.013, 1.611, 15.704], [-4.937, 0.11, 16.136], [-3.101, 3.116, 16.133], [-5.778, 1.272, 16.17], [-2.264, 1.952, 16.167], [-7.615, 3.86, 16.192], [-0.427, 5.029, 16.192], [-1.366, 0.653, 17.81], [-6.675, 2.57, 17.809], [-4.021, 4.445, 17.779], [-1.356, 3.501, 17.782], [-6.684, 5.389, 17.782], [-4.02, 1.612, 17.762], [-0.425, 5.037, 19.372], [-5.759, 1.261, 19.367], [-3.1, 3.151, 19.361], [-2.281, 1.962, 19.366], [-7.615, 3.852, 19.371], [-4.938, 5.741, 19.362], [-2.686, 5.388, 20.115], [-0.012, 1.61, 20.116], [-5.354, 3.503, 20.116], [-0.014, 4.441, 21.587], [-5.353, 0.669, 21.587], [-2.685, 2.557, 21.582], [-0.426, 2.204, 22.333], [-5.766, 4.099, 22.328], [-3.093, 0.319, 22.333], [-2.274, 4.793, 22.335], [-7.616, 1.012, 22.332], [-4.943, 2.91, 22.331], [-1.372, 3.488, 23.909], [-6.694, 5.384, 23.893], [-3.996, 1.633, 23.9], [-1.353, 0.667, 23.92], [-6.691, 2.552, 23.909], [-4.018, 4.449, 23.921]]}}], "notes_on_the_results": {"notes": ["in cell 1 the two interfaces together are rich in the semiconductor's anions, as the search could choose among a face's endings and add atoms; a real contact with fewer to draw on could have another barrier", "at electron barriers under 0.22 eV the Fermi level is inside r²SCAN's own conduction band, whose electrons may hold the barrier up", "a negative interface energy may mean that the two crystals gain by reacting, or may come from where a free chemical potential was put in its range. The barrier is that of the arrangements found, and another search could give a different one", "the search could add or remove atoms at the chemical potentials given, as if from a reservoir, and the interface energy includes what that gained; had the two crystals been their only source, with pure elements left over, the same cells would give 1.39 J/m², or less if those elements reacted in turn", "the calculated gap is 0.2 to 0.4 eV narrower than the measured one"]}, "run_times": ["structure search with the learned potential PET-MAD (105 atoms): 509 s on 16 vCPUs (AMD EPYC).", "r²SCAN relaxation in our DFT code (105 atoms): 414 s on 16 vCPUs (Intel Xeon).", "r²SCAN single point in our DFT code (105 atoms): 976 s on 16 vCPUs (Intel Xeon)."]}